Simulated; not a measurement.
{"formula": "La2Co2Si", "space_group": "R-3m", "property": "phonon-limited electrical resistivity", "method": {"name": "An attempt at harmonic phonons and their coupling to the electrons by linear response in r²SCAN, without spin–orbit coupling", "program": "dft", "known_error": "In our tests, several metals that have been made had an imaginary phonon in PBEsol, and of the 48 that didn't, three had one in r²SCAN."}, "notes": ["The run wasn't on the structure given, but on the one to which it relaxes again in r²SCAN without dispersion forces or moments.", "The remaining notes are on the crystal's structure and ground state.", "r²SCAN puts the magnetic metals Cr, Fe and Co too low in energy beside many of their compounds, so one that has been made can seem unstable, most of all where that element is among its competing phases."], "caution": "The crystal's structure or ground state is in some doubt; see the notes after the results.", "structure": {"cell": {"a": 3.934, "c": 25.15}, "sites": [["La", "6c", 0, 0, 0.4251], ["Co", "6c", 0, 0, 0.311], ["Si", "3a", 0, 0, 0]], "relaxed_in": "r²SCAN+rVV10", "starting_structure": "a calculated one from the Alexandria database"}, "values": {"resistivity_300K_microohm_cm": null}, "ground_state": {"method": "r²SCAN+rVV10", "program": "dft", "energy_above_hull_meV_per_atom": 100, "magnetic_order": "antiferromagnetic", "kind_of_order_is_decided_in_this_method": false}, "notes_on_the_results": {"notes": ["No value is given. The ground state has moments, which a run in PBEsol didn't keep, and this calculation is of the crystal without them.", "Its phonons are real at the calculated wavevectors but come out imaginary between them, as they do in a crystal that is nearly unstable, or on a mesh that is too coarse. One such is 0.8i meV, which may be a real instability or the interpolation's fault. There were 4 runs, in which the phonons' mesh, the k-points and the Fermi surface's mesh stood for supercells of the following widths. At 13, 38 and 101 Å, some phonons came out imaginary between the calculated wavevectors. At 14, 29 and 115 Å, the same happened. At 18, 36 and 109 Å, the same happened. At 20, 40 and 121 Å, the same happened. No larger mesh was tried, by our limits on a calculation's memory and time.", "The remaining notes are on the crystal's structure and ground state.", "The crystal's strongest bonds, judged by their lengths, formed layers before its relaxation, and now form a three-dimensional network.", "Learned potentials relaxed some other structures of this formula and put them higher, and DFT didn't calculate them, so one may still be lower.", "The magnetic order is undecided, since the lowest states are too close to rank with confidence. DFT often gives a metal weak moments that the real one lacks, so this one's may not be real."]}, "run_times": {"this_property": ["r²SCAN single point, 2 runs (5 atoms): 9 s (100 k-points) and 16 s (800 k-points) on 4 vCPUs (Intel Xeon).", "r²SCAN relaxation (5 atoms, 432 k-points, 6 steps): 22 s on 4 vCPUs (Intel Xeon).", "r²SCAN DFPT electron–phonon coupling with its ground state, Boltzmann resistivity and Eliashberg equations, completed despite an imaginary phonon, 4 runs (5 atoms): from 6.3 min (432 k-points, 16-point q-mesh, 8,192-point fine k- and q-mesh) to 45 min (512 k-points, 64-point q-mesh, 13,824-point fine k- and q-mesh) on 60 vCPUs (Intel Xeon), summing to 1.7 h.", "Together these used 103 vCPU-hours."]}}